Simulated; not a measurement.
{"formula": "KCoRuCl6", "space_group": "C2", "property": "a calculation that gave no result", "of": {"calculation": "magnetocrystalline anisotropy", "settings": {"functional": "r2SCAN", "self-consistent": false}}, "method": {"name": "magnetocrystalline anisotropy, for the crystal as relaxed in r²SCAN+U+rVV10 (U = 2.3 eV on Co)", "program": "dft"}, "notes": ["The remaining notes are on the crystal's structure and ground state.", "The crystal's structure is within 0.1 Å of space group P312.", "r²SCAN+U+rVV10 can choose the wrong magnetic order, or give one to a crystal that really has none.", "With a U, an order of the d orbitals can distort a crystal far more than it really does."], "caution": "The crystal's structure or ground state is in some doubt; see the notes after the results.", "structure": {"cell": {"a": 6.223, "b": 10.75, "c": 6.866, "beta": 90.53}, "sites": [["K", "2a", 0, 0, 0], ["Co", "2b", 0, 0.6691, 0.5], ["Ru", "2b", 0, 0.3331, 0.5], ["Cl", "4c", 0.1285, 0.4974, 0.7019], ["Cl", "4c", 0.1745, 0.1875, 0.6998], ["Cl", "4c", 0.1877, 0.8215, 0.6981]], "relaxed_in": "r²SCAN+U+rVV10 (U = 2.3 eV on Co)", "starting_structure": "a calculated one from the Alexandria database"}, "ground_state": {"method": "r²SCAN+U+rVV10", "program": "dft", "energy_above_hull_meV_per_atom": 34, "magnetic_order": "antiferromagnetic", "kind_of_order_is_decided_in_this_method": false}, "notes_on_the_results": {"notes": ["The anisotropy is not settled, since the spins' response to spin–orbit coupling comes out unstable. An unstable response may be the method's fault, or the calculated collinear order may be no minimum.", "The remaining notes are on the crystal's structure and ground state.", "The crystal's relaxation began in space group P312 with 9 atoms in the primitive cell, and didn't keep that symmetry.", "The magnetic order is undecided, since the lowest states are too close to rank with confidence.", "The gap depends on the order: in r²SCAN+U+rVV10 and on the same k-points, another state, with a net moment of 2.0 μB per formula unit, has a gap that is 0.12 eV narrower.", "The crystal has moments on Ru, which has no U, and in our tests on such compounds the gap in r²SCAN+U+rVV10 was typically a third of HSE06's.", "The ground state leaves out spin–orbit coupling, which is strong on Ru, and can change or remove the moments, and with them the order and any gap."]}, "run_times": {"this_calculation": ["r²SCAN single point with force-theorem magnetic anisotropy, stopped by an error, 3 runs (18 atoms, 36 k-points, spin-polarised): 4.3 to 6.3 min each on 16 vCPUs (Intel Xeon), summing to 15 min."]}}